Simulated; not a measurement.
{"property": "formation energy and charge levels of a defect in a 2D semiconductor or insulator", "host": "monolayer SnSe (puckered)", "formula": "SnSe", "defect": "an adatom of Li", "symbol": "Li_ad", "series": ["Adatoms on monolayer SnSe, with what is put in changing", "Monolayers with Li as an adatom, with the host changing"], "method": "Plane-wave PAW DFT in our DFT code, on a free-standing monolayer that repeats only in its plane, with no symmetry and no vibrations. r²SCAN+rVV10 made 93 rough relaxations in a cell of 48 sites at one k-point, from different sites, remade bonds, random moves and net spins, and from the lowest neutral shapes among 120 relaxations in a learned potential. The search had no starts from the learned potential PET-MAD. In 3,051 other cases its starts gave a neutral form over 0.1 eV (4% of a typical gap) below the other first starts' in 1.0%, and such a form of another defect in 2.4%. That test covered only neutral states. r²SCAN+rVV10 relaxed the lowest few at each charge in the main cell of 100 sites at Γ, and HSE06, which has no dispersion here, relaxed the lowest few of those, and each charge's shape at the next. r²SCAN+rVV10 also tried HSE06's lowest. rev-vdW-DF2 relaxed only r²SCAN+rVV10's lowest, or failing that HSE06's. Each of these three functionals has its own lattice, which is held. Forces were brought under 0.025 eV/Å. The charges from −2 to +2 were tried. The screened hybrid is a single point on HSE06's structure. It is r²SCAN with a share of exact exchange that follows the sheet's calculated screening, from 7% at short range to 100% at long range. Spin–orbit coupling is only in the values that name it, which are single points with any moment along the normal. Each listed charge's lowest state in the main cell was tested by our DFT code's search for lower electronic states. A charged cell is corrected to a lone defect by our own form of the dielectric-slab correction (after Komsa and others, Phys. Rev. X 4, 031044), with r²SCAN+rVV10's static polarisabilities and the far atoms' potentials. The large cell has 196 sites.", "lab_check_and_known_error": "This kind missed its lab check for levels, sites and ionisation energies, and passed it for the type of doping. The levels were measured by tunnelling in Mo and W dichalcogenides on substrates, while these sheets are free, and are themselves uncertain by 0.1 to 0.35 eV. With spin–orbit shifts added, HSE06's one-electron levels missed 21 measured depths by 0.30 eV on average (14% of the gap, against a mark of 10%), mostly by being shallower, and ordered 87% of clearly different pairs rightly. Its charge transition levels missed 12 by 0.29 eV (15%), the screened hybrid's by 0.27 (14%), and both ordered only 55% rightly. HSE06 had the measured type of doping in 24 of 26 cases, and the site, shape or spin in 10 of 14, some of them measured on thicker crystals, and two hosts' ionisation energies missed by 3% on average. Before doubtful measurements were set aside those were 25 of 29, 10 of 15 and, for three hosts, 6%. No formation energy was checked against a measurement. In r²SCAN+rVV10, and mostly in Mo and W dichalcogenides, a cell about twice as large moved formation energies and levels by 0.02 eV on average (under 1% of the mean energy or gap), though a shallow carrier's can move by 0.2. In that functional VASP repeated 49 formation energies to 0.02 eV on average (0.7% of their mean size), and 99 levels to under 0.01 eV (0.3% of the gap). In 59 cases from across this kind, a search with three times the starts found an HSE06 state that was over 0.1 eV lower (4% of a typical gap) at 10 of 195 charges, by up to 0.85 eV, though at none in a Mo or W dichalcogenide.", "definitions": "A defect counts as named while its guests stay near their sites and no other atom leaves its own by most of a bond. Other defects of the same atoms, such as swaps, weren't searched in full. Charge transition levels are thermodynamic, between the lowest shapes and spins found at each charge, and include the weakly screened energy of charging a sheet in vacuum. Of the band gaps, only the screened hybrid's and G₀W₀'s have that energy too, so a level just beyond another method's edge (a negative depth) can be inside a free sheet's gap. The screened hybrid's depths can be a few tenths of an eV too large, as its gap is mostly wider than G₀W₀'s and lacks spin–orbit coupling. A substrate or a dielectric would narrow the gap, and make donors and acceptors shallower. A carrier spreads over the cell if its mean weight on the outer half of the atoms is over 60% of that on all. A charge that is only such a carrier isn't counted, and a method that doesn't hold a charge has no value for its levels. A defect that is positive at mid-gap acts as a donor, and one that is negative as an acceptor, while a neutral one may still be a deep trap. There two charges are given where a level lies within 0.1 eV, and a neutral defect's spread carrier counts as given up. The screening length is 2π times the in-plane polarisability. One-electron levels are Kohn–Sham eigenvalues above that method's valence band, aligned by the far atoms with no charge correction. They're among the ten bands on either side of the last filled one, less those that spread over the cell. Without spin or spin–orbit coupling each holds two electrons. HSE06's solid reservoirs have r²SCAN+rVV10's cells, which are scaled to its own minimum unless they hold layers, chains or molecules. In a limit that is rich in one of the host's elements, the monolayer sets the other's, and no further compound is considered. A method in which the monolayer is unstable against its elements has no such limits. Heights count from the bent sheet, and nearest atoms are in Å from the defect's middle, with z along the normal. Moments are Hirshfeld's. A small v is a vacancy.", "notes": ["In HSE06 and r²SCAN+rVV10 neutral Li_ad is metastable, since the same atoms are lower as another defect, which is described at the end. No barrier between them was calculated, and no other neutral value is of that form.", "Li_ad(-1) bends or strains the whole cell, so its energy depends on the cell's size.", "At the charge +2, r²SCAN+rVV10 didn't hold a further hole at the defect.", "At the charge -2, r²SCAN+rVV10 didn't hold a further electron at the defect."], "host_values": {"lattice_constants_Å": {"HSE06": [4.196, 4.51], "r²SCAN+rVV10": [4.168, 4.492], "rev-vdW-DF2": [4.267, 4.393]}, "bonds_in_HSE06_Å": {"Sn–Se": [2.69, 2.82]}, "band_gap_eV": {"HSE06": 1.6, "screened hybrid": 2.19, "r²SCAN+rVV10": 1.39, "rev-vdW-DF2": 1.01, "r²SCAN+rVV10 with spin–orbit coupling": 1.3, "G₀W₀ from r²SCAN, on HSE06's structure": 2.22}, "valence_band_from_the_vacuum_eV": {"HSE06": -4.77, "screened hybrid": -5.08, "r²SCAN+rVV10": -4.65, "rev-vdW-DF2": -4.53, "r²SCAN+rVV10 with spin–orbit coupling": -4.64}, "static_screening_length_in_r²SCAN+rVV10_Å": 116.7, "carriers_trapped_by_the_perfect_sheet": {"about": "In the same cells and methods, the sheet with no defect was searched for a pair of holes or of electrons that traps itself, from joined atoms and broken bonds, and in HSE06 for a single carrier, from a few distortions. A positive depth means that they are lower trapped than in the band, and a negative one that the state is metastable. No barrier to trapping was calculated, and none of this was checked against a measurement.", "states": [{"carriers": "two electrons", "structure_in_HSE06": "Of the host's atoms, these have drawn together: Se–Sn from 3.37 to 2.87 Å, Se–Sn from 3.37 to 2.95 Å and Sn–Sn from 4.20 to 3.13 Å. Of the host's atoms, these have drawn apart: Se–Sn from 2.82 to 3.43 Å (×2). The sheet bends by 0.4 Å across the cell.", "transition": "(0/-2)", "below_the_conduction_band_eV": {"HSE06": -0.22, "screened hybrid": 0.1, "r²SCAN+rVV10": -0.31}}]}, "formation_energy_eV_per_formula_unit": {"HSE06": -0.79, "r²SCAN+rVV10": -0.65, "rev-vdW-DF2": -0.69}}, "formation_energy_when_neutral_eV": {"caution": "Some of these results are doubtful; see the notes after them.", "from bcc Li": {"HSE06": 0.1, "r²SCAN+rVV10": 0.06, "rev-vdW-DF2": -0.03, "r²SCAN+rVV10 in the large cell": 0.1}, "notes_on_the_results": {"caution": ["A carrier spreads over the cell, so this value depends on the cell's size. In r²SCAN+rVV10 it moves by +0.31 eV from Γ to the zone's boundary. At the charge 0 the same atoms were 0.1 eV lower as another defect, in HSE06, which isn't counted."]}}, "energy_released_as_the_free_neutral_atom_joins_the_sheet_eV": {"HSE06": 1.45, "r²SCAN+rVV10": 1.56, "rev-vdW-DF2": 1.59, "r²SCAN+rVV10 in the large cell": 1.52}, "charge_with_the_Fermi_level_at_mid_gap": {"HSE06": "+1", "screened hybrid": "+1", "r²SCAN+rVV10": "+1", "rev-vdW-DF2": "+1"}, "charges_stable_within_the_gap": {"HSE06": [1, -1], "screened hybrid": [1, -1]}, "charge_transition_levels": [{"transition": "(+1/0)", "caution": "Some of these results are doubtful; see the notes after them.", "from_the_vacuum_eV": {"HSE06": -3.44, "screened hybrid": -3.36, "r²SCAN+rVV10": -3.5, "rev-vdW-DF2": -3.71, "r²SCAN+rVV10 with spin–orbit coupling": -3.53, "r²SCAN+rVV10 in the large cell": -3.45}, "above_the_valence_band_eV": {"HSE06": 1.34, "screened hybrid": 1.72, "r²SCAN+rVV10": 1.15, "rev-vdW-DF2": 0.82, "r²SCAN+rVV10 with spin–orbit coupling": 1.11, "r²SCAN+rVV10 in the large cell": 1.2}, "below_the_conduction_band_eV": {"HSE06": 0.26, "screened hybrid": 0.47, "r²SCAN+rVV10": 0.23, "rev-vdW-DF2": 0.19, "r²SCAN+rVV10 with spin–orbit coupling": 0.19, "r²SCAN+rVV10 in the large cell": 0.18}, "notes_on_the_results": {"caution": ["A carrier spreads over the cell, so this is a shallow, band-like level whose depth is mostly set by the cell's size, above all in the screened hybrid. In r²SCAN+rVV10 it moves by +0.31 eV from Γ to the zone's boundary. At the charge 0 the same atoms were 0.1 eV lower as another defect, in HSE06, which isn't counted. In HSE06 the charge 0 is never the lowest (negative U)."]}}, {"transition": "(0/-1)", "caution": "Some of these results are doubtful; see the notes after them.", "from_the_vacuum_eV": {"HSE06": -3.65, "screened hybrid": -3.82, "r²SCAN+rVV10": -3.65, "rev-vdW-DF2": -3.55, "r²SCAN+rVV10 with spin–orbit coupling": -3.65, "r²SCAN+rVV10 in the large cell": -3.66}, "above_the_valence_band_eV": {"HSE06": 1.12, "screened hybrid": 1.26, "r²SCAN+rVV10": 1.0, "rev-vdW-DF2": 0.98, "r²SCAN+rVV10 with spin–orbit coupling": 1.0, "r²SCAN+rVV10 in the large cell": 0.99}, "below_the_conduction_band_eV": {"HSE06": 0.48, "screened hybrid": 0.93, "r²SCAN+rVV10": 0.39, "rev-vdW-DF2": 0.03, "r²SCAN+rVV10 with spin–orbit coupling": 0.31, "r²SCAN+rVV10 in the large cell": 0.4}, "notes_on_the_results": {"caution": ["A carrier spreads over the cell at one of the two charges, so this value depends on the cell's size. In r²SCAN+rVV10 it moves by -0.29 eV from Γ to the zone's boundary. At the charge 0 the same atoms were 0.1 eV lower as another defect, in HSE06, which isn't counted. At the charge -1 the same atoms were 0.3 eV lower as another defect, in r²SCAN+rVV10's rough search, which isn't counted. In HSE06 the charge 0 is never the lowest (negative U)."]}}, {"transition": "(+1/-1)", "caution": "Some of these results are doubtful; see the notes after them.", "from_the_vacuum_eV": {"HSE06": -3.54, "screened hybrid": -3.59, "r²SCAN+rVV10": -3.58, "rev-vdW-DF2": -3.63, "r²SCAN+rVV10 with spin–orbit coupling": -3.59, "r²SCAN+rVV10 in the large cell": -3.56}, "above_the_valence_band_eV": {"HSE06": 1.23, "screened hybrid": 1.49, "r²SCAN+rVV10": 1.08, "rev-vdW-DF2": 0.9, "r²SCAN+rVV10 with spin–orbit coupling": 1.05, "r²SCAN+rVV10 in the large cell": 1.1}, "below_the_conduction_band_eV": {"HSE06": 0.37, "screened hybrid": 0.7, "r²SCAN+rVV10": 0.31, "rev-vdW-DF2": 0.11, "r²SCAN+rVV10 with spin–orbit coupling": 0.25, "r²SCAN+rVV10 in the large cell": 0.29}, "notes_on_the_results": {"caution": ["At the charge -1 the same atoms were 0.3 eV lower as another defect, in r²SCAN+rVV10's rough search, which isn't counted."]}}], "agreement_of_the_methods": "HSE06, r²SCAN+rVV10 and rev-vdW-DF2 all put the formation energy from the elements within 0.15 eV of zero. HSE06, screened hybrid, r²SCAN+rVV10 and rev-vdW-DF2 agree on its charge at mid-gap. From the vacuum, the 4 functionals' (+1/0) levels span 0.35 eV, or 22% of HSE06's gap. From the vacuum, the 4 functionals' (0/-1) levels span 0.27 eV, or 17% of HSE06's gap. From the vacuum, the 4 functionals' (+1/-1) levels span 0.09 eV, or 6% of HSE06's gap.", "states": [{"charge": 1, "method": "HSE06", "net_spin_μB": 0, "structure": "One Li lies 1.17 Å beyond the sheet's outer plane of atoms, in a hollow, with 2 Se at 2.51 Å and 2 Sn at 2.73 and 3.06 Å.", "Bader_charges_e": ["Li +0.89"], "one_electron_levels_in_the_gap_eV": {"HSE06": [], "r²SCAN+rVV10 with spin–orbit coupling": []}, "charge_correction_eV": 0.5, "nearest_atoms": ["Li 0.00 0.00 2.64", "Se 2.07 0.63 1.35", "Se -2.07 0.63 1.35", "Sn 0.00 -2.43 1.38", "Sn 0.00 2.76 1.32"], "next_states_found": [{"higher_by_eV": {"HSE06": 0.15}, "net_spin_μB": 0, "structure": "One Li lies 1.22 Å beyond the sheet's outer plane of atoms, with 2 Se at 2.50 and 2.66 Å and 2 Sn at 2.79 Å."}]}, {"charge": 0, "method": "HSE06", "net_spin_μB": 1, "structure": "One Li lies 1.10 Å beyond the sheet's outer plane of atoms, in a hollow, with 2 Se at 2.50 Å and 2 Sn at 2.72 and 3.04 Å.", "Bader_charges_e": ["Li +0.88"], "electrons_spread_over_the_cell": 1, "one_electron_levels_in_the_gap_eV": {"HSE06": [], "r²SCAN+rVV10 with spin–orbit coupling": []}, "nearest_atoms": ["Li 0.00 0.00 2.57", "Se 2.08 0.63 1.36", "Se -2.09 0.63 1.37", "Sn 0.00 -2.45 1.39", "Sn 0.01 2.77 1.33"], "next_states_found": [{"higher_by_eV": {"HSE06": 0.03}, "net_spin_μB": 1, "structure": "One Sn lies 0.38 Å outwards and 1.27 Å sideways from a site of Sn, with 1 Li at 2.76 Å, 3 Se at 2.78, 2.82 and 2.92 Å and 1 Sn at 3.12 Å. From it, that site's other neighbours are 1 Se at 4.22 Å. One Li lies 1.24 Å from the sheet's middle plane, in a hollow, with 3 Se at 2.48, 2.51 and 2.59 Å and 2 Sn at 2.76 and 3.03 Å. The sheet bends by 0.4 Å across the cell."}]}, {"charge": -1, "method": "HSE06", "net_spin_μB": 0, "structure": "One Sn lies 0.50 Å beyond the sheet's outer plane of atoms, in a hollow, with 1 Li at 2.70 Å, 2 Se at 2.77 and 2.81 Å and 1 Sn at 2.91 Å. One Li lies 0.07 Å beyond the sheet's outer plane of atoms, in a hollow, with 3 Se at 2.51, 2.57 and 2.66 Å and 2 Sn at 2.70 and 3.13 Å. A site of Sn is empty, and around it Se–Se is 3.96 (×2) and 4.70 Å, against 3.95 and 4.20 Å in the perfect sheet. Of the host's atoms, these have drawn together: Se–Sn from 3.37 to 2.84 Å and Se–Sn from 3.37 to 2.94 Å. Of the host's atoms, these have drawn apart: Se–Sn from 2.82 to 3.31 Å. The sheet bends by 0.5 Å across the cell.", "Bader_charges_e": ["Sn +0.26", "Li +0.87"], "one_electron_levels_in_the_gap_eV": {"HSE06": ["0.53: filled, 66% on Sn, 28% on Se, 6% on Li"], "r²SCAN+rVV10 with spin–orbit coupling": ["0.56 (×2): filled"]}, "charge_correction_eV": 0.41, "nearest_atoms": ["Sn 1.31 0.31 2.37", "Li -1.33 0.03 1.92", "Se 0.26 0.05 -0.22", "Se -2.30 -2.27 1.72", "Se -2.10 2.47 1.68", "Se 2.11 2.78 1.44", "Sn 4.10 -0.46 2.04", "Sn -4.42 -0.48 1.80", "Se 2.38 -2.68 1.72", "Sn -1.95 1.87 -0.90", "Sn -2.07 -2.45 -0.94", "Sn 2.16 -2.57 -0.94", "Sn 2.13 1.88 -1.12", "Se -4.17 0.09 -0.82", "Se 4.16 0.09 -0.61"], "next_states_found": [{"higher_by_eV": {"HSE06": 0.01}, "net_spin_μB": 0, "structure": "One Sn lies 0.40 Å beyond the sheet's outer plane of atoms, in a hollow, with 1 Li at 2.77 Å, 3 Se at 2.79, 2.84 and 3.05 Å and 1 Sn at 3.00 Å. One Li lies 1.20 Å sideways from a site of Sn, with 3 Se at 2.52, 2.58 and 2.63 Å and 1 Sn at 2.77 Å. From it, that site's other neighbours are 1 Se at 4.38 Å. Of the host's atoms, these have drawn together: Se–Sn from 3.37 to 2.85 Å and Se–Sn from 3.37 to 2.95 Å. Of the host's atoms, these have drawn apart: Se–Sn from 2.82 to 3.75 Å. The sheet bends by 0.5 Å across the cell."}]}], "lowest_neutral_shapes_of_the_search": [{"method": "r²SCAN+rVV10, roughly, in the small cell", "above_the_lowest_eV": 0.0, "net_spin_μB": 1, "structure": "One Sn lies 0.40 Å outwards and 1.34 Å sideways from a site of Sn, with 1 Li at 2.74 Å, 3 Se at 2.79, 2.82 and 2.84 Å and 1 Sn at 3.07 Å. From it, that site's other neighbours are 1 Se at 4.27 Å. One Li lies 1.38 Å from the sheet's middle plane, in a hollow, with 3 Se at 2.49 (×2) and 2.63 Å and 2 Sn at 2.74 and 3.01 Å. Of the host's atoms, these have drawn together: Se–Sn from 3.36 to 2.98 Å. The sheet bends by 0.2 Å across the cell."}, {"method": "r²SCAN+rVV10, roughly, in the small cell", "above_the_lowest_eV": 0.02, "net_spin_μB": 1, "structure": "One Li lies 0.87 Å beyond the sheet's outer plane of atoms, with 2 Se at 2.54 Å and 2 Sn at 2.78 and 2.89 Å. Of the host's atoms, these have drawn together: Se–Sn from 3.36 to 2.89 Å and Sn–Sn from 4.17 to 3.17 Å. Of the host's atoms, these have drawn apart: Se–Sn from 2.81 to 3.89 Å."}, {"method": "r²SCAN+rVV10, roughly, in the small cell", "above_the_lowest_eV": 0.13, "net_spin_μB": 1, "structure": "One Li lies 1.34 Å beyond the sheet's outer plane of atoms, in a hollow, with 2 Se at 2.57 and 2.59 Å and 2 Sn at 2.76 and 2.90 Å."}, {"method": "r²SCAN+rVV10, roughly, in the small cell", "above_the_lowest_eV": 0.24, "net_spin_μB": 1, "structure": "One Li lies 1.68 Å beyond the sheet's outer plane of atoms, with 1 Se at 2.46 Å and 2 Sn at 2.94 Å."}], "the_same_neutral_atoms_as_another_defect": {"lower_by_eV": {"HSE06": 0.14, "r²SCAN+rVV10": 0.14}, "method": "HSE06", "net_spin_μB": 1, "structure": "One Sn lies 1.41 Å beyond the sheet's outer plane of atoms, with 2 Se at 2.73 and 2.76 Å and 1 Li at 2.95 Å. One Li lies 0.58 Å inwards and 0.80 Å sideways from a site of Sn, with 3 Se at 2.50, 2.52 and 2.70 Å and 1 Sn at 2.95 Å. From it, that site's other neighbours are 1 Se at 3.57 Å. The sheet bends by 0.1 Å across the cell."}, "run_times": ["r²SCAN+rVV10 single point in our DFT code (48 atoms): 23 s on 4 vCPUs (AMD EPYC).", "r²SCAN+rVV10 rough relaxations of the search, up to eight in turn, in our DFT code, 16 runs (49 atoms): 167 to 9,970 s each on 4 vCPUs (AMD EPYC 9755).", "relaxations with a learned potential, and not DFT (49 atoms): 5 s on one shared H100.", "r²SCAN+rVV10 single point in our DFT code, 5 runs (100 to 101 atoms): 43 to 327 s each on 16 vCPUs (AMD EPYC, AMD EPYC 9755).", "r²SCAN+rVV10 relaxation in our DFT code, 13 runs (101 atoms): 218 to 752 s each on 16 vCPUs (AMD EPYC 9755, AMD EPYC 9845).", "HSE06 single point in our DFT code (100 atoms): 12 s on one H200.", "HSE06 relaxation in our DFT code, 11 runs (101 atoms): 14 to 28 s each on one H100.", "r²SCAN+rVV10 search for a lower electronic state in our DFT code, 6 runs (101 atoms): 280 to 496 s each on 16 vCPUs (AMD EPYC 9755).", "HSE06 search for a lower electronic state in our DFT code, 6 runs (101 atoms): 34 to 43 s each on one H100.", "screened hybrid single point in our DFT code (100 atoms): 36 s on one H200.", "screened hybrid single point with a search for a lower electronic state in our DFT code, 3 runs (101 atoms): 47 to 116 s each on one H100.", "rev-vdW-DF2 single point in our DFT code (100 atoms): 33 s on 16 vCPUs (AMD EPYC).", "rev-vdW-DF2 relaxation with a search for a lower electronic state in our DFT code, 3 runs (101 atoms): 167 to 564 s each on 16 vCPUs (AMD EPYC 9755).", "r²SCAN+rVV10 spin–orbit single point in our DFT code (100 atoms): 15 s on one H200.", "r²SCAN+rVV10 spin–orbit single point with a search for a lower electronic state in our DFT code, 3 runs (101 atoms): 14 to 35 s each on one H100.", "r²SCAN+rVV10 single point in our DFT code (196 atoms): 20 s on one H100.", "r²SCAN+rVV10 relaxation in our DFT code, 3 runs (197 atoms): 24 to 40 s each on one H100."]}